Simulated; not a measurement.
{"formula": "La2Zn4In3Ga", "space_group": "P-4m2", "property": "relaxed structure and formation energy", "method": {"name": "r²SCAN", "program": "dft", "known_error": "On alloys and other crystals with few anions or none in our tests, it missed measured formation enthalpies by 0.05 eV per atom and volumes by 1.5% on average. Its competing phases and elements may have used any of our builds. Put on one zero, their energies agreed within 0.13 meV per atom in nine of ten, but about one magnetic run in fifty ended in another state."}, "notes": ["A learned potential took the relaxation's first steps, and DFT finished it. No distortion of lower symmetry was looked for, except any that an order of spins or orbitals brings, so the crystal may be unstable against one.", "The hull is built from a list of measured and predicted phases of these elements, in the same method. Most of those were relaxed by a learned potential and then loosely by DFT, which in a few left the potential's cell as it was.", "The states at the Fermi level are averaged over about 0.1 eV.", "A label such as Zn1 counts that element's sites, in the structure's order.", "Our list of phases has no other structure of this formula, so none was compared."], "structure": {"cell": {"a": 4.456, "c": 11.13}, "sites": [["La", "2g", 0, 0.5, 0.2537], ["Zn", "1a", 0, 0, 0], ["Zn", "1b", 0.5, 0.5, 0], ["Zn", "2g", 0, 0.5, 0.6319], ["In", "1c", 0.5, 0.5, 0.5], ["In", "2g", 0, 0.5, 0.8653], ["Ga", "1d", 0, 0, 0.5]], "relaxed_in": "r²SCAN", "before_relaxation": {"source": "a calculated one from the Alexandria database", "space_group": "P-4m2", "cell": {"a": 4.5, "c": 11.159}, "sites": [["La", "2g", 0, 0.5, 0.2533], ["Zn", "1a", 0, 0, 0], ["Zn", "1b", 0.5, 0.5, 0], ["Zn", "2g", 0, 0.5, 0.632], ["In", "1c", 0.5, 0.5, 0.5], ["In", "2g", 0, 0.5, 0.8647], ["Ga", "1d", 0, 0, 0.5]]}}, "values": {"formation_energy_eV_per_atom": -0.479, "energy_above_hull_meV_per_atom": 54, "cohesive_energy_eV_per_atom": 2.86, "band_gap_eV": 0.0, "states_at_fermi_level_per_eV_per_atom": 0.3, "unenhanced_sommerfeld_coefficient_mJ_per_K2_per_mol_of_atoms": 0.71, "density_g_per_cm3": 7.16, "volume_Å3_per_atom": 22.1, "magnetic_order": "none", "dimensions_of_bonding": 3, "is_polar": false, "nearest_neighbours_Å": {"Zn–In": 2.6, "Zn–Ga": 2.67, "La–Zn": 3.4}, "neighbours": {"La": "8 Zn (4 at 3.40 and 4 at 3.60 Å), 6 In (4 at 3.42 and 2 at 3.53 Å) and 2 Ga at 3.53 Å", "Zn1 and Zn2": "4 In at 2.69 Å, 4 Zn at 3.15 Å and 4 La at 3.60 Å [distorted cuboctahedron]", "Zn3": "3 In (1 at 2.60 and 2 at 2.67 Å), 2 Ga at 2.67 Å and 4 La at 3.40 Å", "In1": "4 Zn at 2.67 Å, 4 Ga at 3.15 Å and 4 La at 3.53 Å [distorted cuboctahedron]", "In2": "5 Zn (1 at 2.60 and 4 at 2.69 Å) and 4 La at 3.42 Å", "Ga": "4 Zn at 2.67 Å, 4 In at 3.15 Å and 4 La at 3.53 Å [distorted cuboctahedron]"}, "lowest_mixture_of_other_formulas": [{"formula": "LaZn2In2", "space_group": "I4/mmm", "share_of_atoms": 0.75, "formation_energy_eV_per_atom": -0.514, "structure_is_by_analogy": true}, {"formula": "LaZn2Ga2", "space_group": "I4/mmm", "share_of_atoms": 0.25, "formation_energy_eV_per_atom": -0.59, "structure_is_from": "Alexandria"}], "energy_above_that_mixture_meV_per_atom": 54}, "notes_on_the_results": {"notes": ["The formation energy is relative to double hcp La, hcp Zn, tetragonal In and α-Ga.", "No lower state came from starting with parallel or opposed spins."]}, "run_times": {"relaxation_and_ground_state": ["The learned potential PET-MAD, first guess at the structure, which DFT may not use (10 atoms): 12 s on 4 vCPUs (AMD EPYC).", "r²SCAN single point, 9 runs: from 13 s (10 atoms, 144 k-points, light settings) to 32 s (20 atoms, 72 k-points, spin-polarised, light settings) on 4 vCPUs (AMD EPYC), summing to 3.6 min.", "r²SCAN single point, 2 runs (20 atoms, 72 k-points, spin-polarised, light settings): 14 to 17 s each on 16 vCPUs (AMD EPYC).", "r²SCAN relaxation, 2 runs (10 atoms, 5 steps): 16 s (196 k-points) and 16 s (384 k-points) on 16 vCPUs (AMD EPYC).", "r²SCAN single point with band energies (10 atoms, 196 k-points, bands at 121 k-points): 12 s on 16 vCPUs (AMD EPYC).", "Together these used 35 vCPU-minutes."]}}